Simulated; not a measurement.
{"formula": "NaScTe2", "space_group": "R-3m", "property": "band gap", "method": {"name": "HSE06, without phonons or spin–orbit coupling, but for the values that name the coupling", "program": "dft", "known_error": "In our tests on 150 semiconductors to which it gave 1 to 4 eV, HSE06 missed the measured gap by 0.3 eV on average, and was up to about 1 eV too narrow in ionic ones."}, "notes": ["The change that spin–orbit coupling makes to the gap is from HSE06 made self-consistent with it.", "In our tests on 16 gaps under 4 eV, HSE06 with the coupling was 0.2 eV narrower than measured on average, and it can be 1 eV narrower in an ionic crystal.", "Coordinates of k are in the reciprocal axes of the conventional cell."], "structure": {"cell": {"a": 4.213, "c": 22.2}, "sites": [["Na", "3a", 0, 0, 0], ["Sc", "3b", 0, 0, 0.5], ["Te", "6c", 0, 0, 0.241]], "relaxed_in": "r²SCAN+rVV10", "starting_structure": "a calculated one, made by putting other elements into a structure from the Materials Project or the Crystallography Open Database and relaxing it with the learned potential PET-OMat"}, "values": {"band_gap_eV": 1.41, "gap_type": "indirect", "valence_top_at": "Γ", "conduction_bottom_at": "zone-boundary point k = (0, 0.5, 1)", "least_direct_gap_eV": 2.15, "least_direct_gap_at": "Γ", "band_gap_with_spin_orbit_eV": 1.08, "least_direct_gap_with_spin_orbit_eV": 1.8}, "measured": ["Measured: band gap 1.2 eV (powder, optical absorption)."], "ground_state": {"method": "r²SCAN+rVV10", "program": "dft", "energy_above_hull_meV_per_atom": 0, "band_gap_eV": 0.95, "band_gap_with_spin_orbit_eV": 0.65, "magnetic_order": "none"}, "run_times": {"this_property": ["HSE06 single point with band energies (4 atoms, 196 k-points, bands at 3 k-points): 12 s on 16 vCPUs (AMD EPYC).", "HSE06 single point (4 atoms, 32 k-points): 4 s on 16 vCPUs (AMD EPYC).", "HSE06+SOC single point (4 atoms, 32 k-points): 28 s on 16 vCPUs (Intel Xeon).", "Together these used 12 vCPU-minutes."]}}